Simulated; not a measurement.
{"formula": "Ba3Ti2O7", "space_group": "Fmm2", "property": "Pockels effect", "method": {"name": "r²SCAN perturbation theory for χ⁽²⁾, the Raman tensors, the Born charges and the vibrations at Γ, in a clamped cell at 0 K and at low optical frequency", "program": "The DFT code, with our own scripts for combining those by Veithen, Gonze and Ghosez's formula", "known_error": "In our tests on ten bulk crystals with gaps over 1.5 eV in r²SCAN, a main entry was typically 16% from the measured one and 0.6 to 1.3 times it, but three or four times off against films of AlN and GaN, and other entries were rougher."}, "notes": ["r is in Voigt's notation, with x, y and z along a, b and c. Symmetry gives the entries that aren't listed, and all change sign in the inverted crystal.", "Each largest value is over all polarisations of the light and directions of the field. The field's sense, which isn't given, is the one that makes r positive, and its parts' signs follow that.", "A field E changes the refractive index n by −n³rE/2.", "The remaining notes are on the crystal's structure and ground state.", "The gap in r²SCAN is typically 20 to 30% too narrow, by our tests."], "caution": "Some of these results are doubtful; see the notes after them.", "structure": {"cell": {"a": 5.697, "b": 21.234, "c": 5.714}, "sites": [["Ba", "4a", 0, 0, 0], ["Ba", "8c", 0, 0.1835, 0.0013], ["Ti", "8c", 0, 0.0949, 0.4881], ["O", "4a", 0, 0, 0.515], ["O", "8c", 0, 0.1861, 0.5145], ["O", "16e", 0.2449, 0.0945, 0.266]], "relaxed_in": "r²SCAN", "starting_structure": "a calculated one from the Materials Project"}, "values": {"largest_r_pm_per_V": 23.5, "largest_n3r_pm_per_V": 249, "largest_n3r_over_the_permittivity_along_the_field_pm_per_V": 7.46, "of_the_largest_r": {"light_polarised": "at θ = 28° from z and φ = 0° from x", "field": "at θ = 32° from z and φ = 0° from x", "electrons_part_pm_per_V": 1.48, "ions_part_pm_per_V": 22.1, "clamped_permittivity_along_the_field": 36.4, "vibrations_that_give_most": [{"frequency_cm-1": 287, "part_pm_per_V": 5.88, "kinetic_energy": "77% on O and 22% on Ti"}, {"frequency_cm-1": 255, "part_pm_per_V": 4.72, "kinetic_energy": "56% on O and 41% on Ti"}, {"frequency_cm-1": 215, "part_pm_per_V": 4.51, "kinetic_energy": "70% on Ti and 26% on O"}]}, "of_the_largest_n3r_over_the_permittivity": {"light_polarised": "along c", "field": "along c", "refractive_index": 2.183, "r_pm_per_V": 22.7, "electrons_part_pm_per_V": 1.92, "ions_part_pm_per_V": 20.8, "clamped_permittivity_along_the_field": 31.7, "vibrations_that_give_most": [{"frequency_cm-1": 287, "part_pm_per_V": 8.13, "kinetic_energy": "77% on O and 22% on Ti"}, {"frequency_cm-1": 255, "part_pm_per_V": 5.91, "kinetic_energy": "56% on O and 41% on Ti"}]}, "r_pm_per_V": {"r33": -22.7, "r51": -14.8, "r13": -10.6, "r23": -7.54, "r42": -5.33}, "electrons_parts_pm_per_V": {"r33": -1.92, "r51": -0.34, "r13": -0.33, "r23": -0.85, "r42": -0.87}, "ions_parts_pm_per_V": {"r33": -20.8, "r51": -14.5, "r13": -10.3, "r23": -6.69, "r42": -4.46}, "refractive_indices_for_light_polarised": {"along a": 2.23, "along b": 2.209, "along c": 2.183}}, "ground_state": {"method": "r²SCAN", "program": "dft", "energy_above_hull_meV_per_atom": 5, "magnetic_order": "none"}, "notes_on_the_results": {"notes": ["The electrons' response keeps r²SCAN's own gap, which is about 2.8 eV on its k-mesh, though a mesh can miss the band edges. The cell is clamped, as above its acoustic resonances, so the part that a piezoelectric strain adds is left out.", "The product n³r is largest for about the same light and field as r.", "The k-points, the basis and the real-space grids leave an error of up to about 5% of the largest entry of χ⁽²⁾ or of the Raman tensors. That is the program's own bound, whose part from the k-points was 2 to 25 times the true error in our tests."]}, "run_times": {"this_property": ["r²SCAN DFPT Raman tensors and χ⁽²⁾ with their ground state (12 atoms, 64 k-points, 128-point k-mesh for the field's response in a reduced basis): 5.5 min on 16 vCPUs (AMD EPYC).", "r²SCAN DFPT Γ-point phonons, permittivity and Born charges with their ground state (12 atoms, 96 k-points, 192-point k-mesh for the field's response in a reduced basis): 5.5 min on 16 vCPUs (AMD EPYC).", "Together these used 2.9 vCPU-hours."]}}